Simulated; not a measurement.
{"layers_of": "N(CH3)2", "formula": "C2H6N", "series": "Only the coverage changes.", "face": "Al₃Ta(110)", "about": "Part of a network of reactions for the thermal atomic layer deposition of Al3Ta on itself. The slab was cut from the crystal at rev-vdW-DF2's lattice (a = 3.846, c = 8.550 Å), and is 8.1 Å thick, with its lowest 57% of atoms held and Al outermost. In rev-vdW-DF2 it had the lowest surface energy of 23 endings of 9 low-index faces that aren't polar, each in its smallest cell, at chemical potentials midway between those of the film's equilibria with its two neighbouring solids. In rev-vdW-DF2's tests of this slab with Cl, CO and an adatom, a finer k-mesh than the energies' moved an energy of adsorption by up to 0.01 eV (0.7%), a wider cell (where the site was the same) by 0.01 eV (0.6%), and more held layers by 0.04 eV (2.3%), where the percentages are of those energies' mean size.", "method": "Plane-wave PAW DFT in our DFT code. rev-vdW-DF2 made the structures and vibrations, from starts that learned potentials proposed, and r²SCAN+rVV10, optB88-vdW and RPBE are single points on those structures. optB88-vdW is close kin to rev-vdW-DF2, so their agreement shows little. RPBE has no dispersion, so it binds large fragments too weakly, to the slab and to each other. A star marks what is adsorbed. Energies are electronic, with no zero-point energy unless they say so. PET-MAD ran with D3 dispersion. The slab is Al66Ta18, with its lowest 48 atoms held, in a cell of 1.40 nm² by 25 Å, with a dipole correction. Its k-mesh is 2×2 shifted for structures and 3×3 for energies, which are extrapolated from a Gaussian smearing of 0.2 eV. Each energy had a search for lower electronic states. rev-vdW-DF2's also tested for a magnet, and the other methods have spin only where it found one. Each layer is the lowest that was found with every copy whole and touching the slab, and with no atom of the slab over about 1.8 Å from its site. It has to repeat with the cell, so an order that doesn't fit is missed. Copies may not come within bonding distance, of about 1.25 single bonds, except by metal, Si or B atoms, or as bare P. Nothing here tests a layer against breaking up, or against a compound of the film.", "known_errors": ["Against 9 binding energies of H, O and small molecules on Ru, Rh and Ir, derived from measurements, the mean absolute error was 0.33 eV (29% of the mean size) in rev-vdW-DF2, 0.49 (43%) in r²SCAN+rVV10, 0.33 (29%) in optB88-vdW and 0.29 (25%) in RPBE. In rev-vdW-DF2, all of them were too strong. RPBE's error is mostly that of NH₃ and two alkanes, which it binds too weakly or not at all. In rev-vdW-DF2, 7 differences between them of over 0.2 eV (0.61 on average) were 25% off, and 100% had the right sign. So rev-vdW-DF2 missed our pass mark (0.2 eV and 25%, with differences under 50% off and 85% right in sign). Trends between faces are barely tested. No measured case had a halogen, a precursor or a large ligand, or was on Mo or a compound.", "Against the 7 densest layers seen in vacuum on Ru and Rh, the mean absolute error was 0.10 of a layer (17% of the mean size) in rev-vdW-DF2, 0.14 (23%) in r²SCAN+rVV10, 0.10 (17%) in optB88-vdW and 0.08 (14%) in RPBE. Ours end where one more molecule binds by under 30 kT, partly at assumed temperatures, and Cl's and Br's were 56% and 31% too dense in rev-vdW-DF2, though slow sticking may limit the measured ones. Against 2 measured falls of binding with coverage on Ru, the mean absolute error was 0.18 eV (41% of the mean size) in rev-vdW-DF2, 0.15 (34%) in r²SCAN+rVV10, 0.18 (40%) in optB88-vdW and 0.07 (16%) in RPBE. So rev-vdW-DF2 met our pass mark (20% in the layers, and 0.2 eV and 50% in the falls). No measured case was of a large ligand, or on Mo or a compound.", "For 42 random fragments and faces, a search twice as long from another seed differed by 0.010 eV a copy on average over 216 counts (4% of their mean change with coverage), and 0.24 at worst, where no atom of the slab had moved by over 0.8 Å. Where one had, it was 0.037 eV a copy on average over 69 counts (11% of their mean change with coverage), and 0.23 at worst.", "In 54 random cases with no spin in the narrower cells, VASP's r²SCAN+rVV10 gave the changes in a copy's mean energy with coverage within 0.011 eV of this program's on average (2.4% of their mean size), and 0.05 eV at worst."], "search": "At each count the learned potential PET-MAD began 48 to 96 relaxations, of ordered and random arrangements and of changes to the lowest. Another learned potential also ranked the lowest, with short anneals. DFT relaxed up to 4 of each count, and a lower one may exist.", "reaction": "2 CH4(g) + NH3(g) → N(CH3)2* + 2.5 H2(g)", "how_to_read": "A further copy's energy is the mean for those added since the row before. Structures have z from the clean slab's highest atom, and leave out H. Distances between copies leave out H.", "clean_face_in_rev-vdW-DF2": {"sides_Å": [[10.88, 0.0], [-2.72, 12.82]], "repeats_of_its_smallest_cell": 6, "work_function_eV": 4.01, "highest_atoms_Å": "Ta 2.72 0.00 -1.26; Ta 8.16 0.00 -1.26; Ta 5.44 4.28 -1.26; Ta 0.00 4.27 -1.26; Ta 2.72 8.55 -1.26; Ta 8.16 8.55 -1.26; Al 5.44 0.00 -1.05; Al 0.00 0.00 -1.05; Al 8.16 4.28 -1.05; Al 2.72 4.27 -1.05; Al 5.44 8.55 -1.05; Al 0.00 8.55 -1.05; Al 6.80 2.14 0.00; Al 1.36 2.14 0.00; Al -1.36 6.41 0.00; Al 4.08 6.41 0.00; Al 6.80 10.69 0.00; Al 1.36 10.69 0.00; Al 4.08 2.14 0.00; Al 9.52 2.14 0.00; Al 6.80 6.41 0.00; Al 1.36 6.41 0.00; Al 4.08 10.69 0.00; Al -1.36 10.69 0.00"}, "layers": [{"copies": 1, "per_nm²": 0.7, "each_further_copy_eV": {"rev-vdW-DF2": 0.61, "r²SCAN+rVV10": 0.83, "optB88-vdW": 0.52, "RPBE": 1.62, "range": "1.10 eV, 123% of their mean size (0.31 eV without RPBE)", "signs": "agree"}, "in_rev-vdW-DF2": {"copies_by_their_bonds": {"N to 2 Al": 1}, "bonds_to_the_slab_Å": {"N–Al": "2.02"}, "mean_bader_charge_e": -0.92, "work_function_eV": 3.75, "largest_move_of_a_slab_atom_Å": 0.13, "structure_Å": "C 0.00 7.80 2.44; N 0.00 6.57 1.62; C 0.01 5.40 2.54"}}, {"copies": 2, "per_nm²": 1.4, "each_further_copy_eV": {"rev-vdW-DF2": 0.66, "r²SCAN+rVV10": 0.9, "optB88-vdW": 0.55, "RPBE": 1.71, "range": "1.16 eV, 121% of their mean size (0.35 eV without RPBE)", "signs": "agree"}, "mean_of_all_copies_eV": {"rev-vdW-DF2": 0.63, "r²SCAN+rVV10": 0.86, "optB88-vdW": 0.53, "RPBE": 1.66}, "in_rev-vdW-DF2": {"copies_by_their_bonds": {"N to 2 Al": 2}, "bonds_to_the_slab_Å": {"N–Al": "2.02"}, "to_the_nearest_other_copy_Å": "5.44", "mean_bader_charge_e": -0.94, "work_function_eV": 3.53, "largest_move_of_a_slab_atom_Å": 0.14, "structure_Å": "C 5.44 7.80 2.45; N 5.44 6.57 1.63; C 5.44 5.40 2.54; C 0.00 7.80 2.45; N 0.00 6.57 1.63; C 0.00 5.40 2.54"}}, {"copies": 3, "per_nm²": 2.2, "each_further_copy_eV": {"rev-vdW-DF2": 0.79, "r²SCAN+rVV10": 1.02, "optB88-vdW": 0.69, "RPBE": 1.87, "range": "1.18 eV, 108% of their mean size (0.33 eV without RPBE)", "signs": "agree"}, "mean_of_all_copies_eV": {"rev-vdW-DF2": 0.69, "r²SCAN+rVV10": 0.91, "optB88-vdW": 0.59, "RPBE": 1.73}, "in_rev-vdW-DF2": {"copies_by_their_bonds": {"N to 2 Al": 3}, "bonds_to_the_slab_Å": {"N–Al": "2.02 to 2.04"}, "to_the_nearest_other_copy_Å": "3.57 to 5.59", "mean_bader_charge_e": -0.94, "work_function_eV": 3.36, "largest_move_of_a_slab_atom_Å": 0.13, "structure_Å": "C 2.72 5.03 2.44; N 2.72 6.25 1.62; C 2.72 7.43 2.53; C 8.11 3.56 2.42; N 8.11 2.32 1.62; C 8.01 1.18 2.55; C 8.26 12.02 2.46; N 8.19 10.82 1.62; C 8.20 9.63 2.51"}}, {"copies": 4, "per_nm²": 2.9, "each_further_copy_eV": {"rev-vdW-DF2": 0.85, "r²SCAN+rVV10": 1.09, "optB88-vdW": 0.73, "RPBE": 2.15, "range": "1.42 eV, 118% of their mean size (0.36 eV without RPBE)", "signs": "agree"}, "mean_of_all_copies_eV": {"rev-vdW-DF2": 0.73, "r²SCAN+rVV10": 0.96, "optB88-vdW": 0.62, "RPBE": 1.84}, "in_rev-vdW-DF2": {"copies_by_their_bonds": {"N to 2 Al": 4}, "bonds_to_the_slab_Å": {"N–Al": "2.03"}, "to_the_nearest_other_copy_Å": "3.50", "mean_bader_charge_e": -0.94, "work_function_eV": 3.22, "largest_move_of_a_slab_atom_Å": 0.14, "structure_Å": "C 8.15 11.91 2.52; N 8.15 10.75 1.62; C 8.15 9.53 2.46; C 2.71 11.91 2.52; N 2.72 10.75 1.62; C 2.72 9.53 2.46; C 2.73 3.66 2.39; N 2.72 2.39 1.64; C 2.71 1.28 2.61; C 8.16 3.66 2.39; N 8.16 2.39 1.64; C 8.15 1.28 2.61"}}, {"copies": 5, "per_nm²": 3.6, "each_further_copy_eV": {"rev-vdW-DF2": 1.06, "r²SCAN+rVV10": 1.28, "optB88-vdW": 0.93, "RPBE": 2.44, "range": "1.51 eV, 106% of their mean size (0.35 eV without RPBE)", "signs": "agree"}, "mean_of_all_copies_eV": {"rev-vdW-DF2": 0.79, "r²SCAN+rVV10": 1.02, "optB88-vdW": 0.68, "RPBE": 1.96}, "in_rev-vdW-DF2": {"copies_by_their_bonds": {"N to 2 Al": 5}, "bonds_to_the_slab_Å": {"N–Al": "2.02 to 2.06"}, "to_the_nearest_other_copy_Å": "3.41 to 3.46", "mean_bader_charge_e": -0.94, "work_function_eV": 3.1, "largest_move_of_a_slab_atom_Å": 0.14, "structure_Å": "C 2.54 3.62 2.40; N 2.67 2.38 1.62; C 2.68 1.26 2.58; C 5.44 7.79 2.44; N 5.44 6.58 1.61; C 5.45 5.43 2.54; C 8.20 1.22 2.58; N 8.21 2.35 1.63; C 8.34 3.58 2.42; C 8.40 9.57 2.48; N 8.22 10.76 1.62; C 8.20 11.94 2.50; C 2.69 11.97 2.50; N 2.66 10.78 1.63; C 2.49 9.60 2.49"}}, {"copies": 6, "per_nm²": 4.3, "each_further_copy_eV": {"rev-vdW-DF2": 1.25, "r²SCAN+rVV10": 1.44, "optB88-vdW": 1.13, "RPBE": 2.78, "range": "1.65 eV, 100% of their mean size (0.31 eV without RPBE)", "signs": "agree"}, "mean_of_all_copies_eV": {"rev-vdW-DF2": 0.87, "r²SCAN+rVV10": 1.09, "optB88-vdW": 0.76, "RPBE": 2.09}, "in_rev-vdW-DF2": {"copies_by_their_bonds": {"N to 2 Al": 6}, "bonds_to_the_slab_Å": {"N–Al": "2.04"}, "to_the_nearest_other_copy_Å": "3.34", "mean_bader_charge_e": -0.94, "work_function_eV": 3.0, "largest_move_of_a_slab_atom_Å": 0.1, "structure_Å": "C 5.44 7.76 2.46; N 5.44 6.56 1.61; C 5.44 5.42 2.54; C 2.72 12.04 2.46; N 2.72 10.84 1.61; C 2.72 9.69 2.54; C 8.16 12.04 2.46; N 8.16 10.84 1.61; C 8.16 9.69 2.54; C 0.00 7.76 2.46; N 0.00 6.56 1.61; C 0.00 5.42 2.54; C 2.72 3.49 2.46; N 2.72 2.29 1.61; C 2.72 1.14 2.54; C 8.16 1.14 2.54; N 8.16 2.29 1.61; C 8.16 3.49 2.46"}}, {"copies": 7, "per_nm²": 5.0, "each_further_copy_eV": {"rev-vdW-DF2": 2.81, "r²SCAN+rVV10": 3.04, "optB88-vdW": 2.59, "RPBE": 4.5, "range": "1.91 eV, 59% of their mean size (0.45 eV without RPBE)", "signs": "agree"}, "mean_of_all_copies_eV": {"rev-vdW-DF2": 1.15, "r²SCAN+rVV10": 1.37, "optB88-vdW": 1.02, "RPBE": 2.44}, "in_rev-vdW-DF2": {"copies_by_their_bonds": {"N to 2 Al": 5, "N to 1 Al": 2}, "bonds_to_the_slab_Å": {"N–Al": "1.87 to 2.08"}, "to_the_nearest_other_copy_Å": "2.99 to 3.37", "work_function_eV": 3.33, "largest_move_of_a_slab_atom_Å": 0.36, "structure_Å": "C 5.42 5.87 2.94; N 4.23 6.25 2.21; C 3.19 6.61 3.14; C 6.10 2.58 3.14; N 7.13 2.20 2.20; C 8.36 1.96 2.93; C -0.27 7.52 2.51; N -0.16 6.38 1.61; C -0.41 5.16 2.41; C 8.48 9.88 2.61; N 8.37 10.97 1.64; C 8.55 12.22 2.38; C 2.25 12.12 2.43; N 2.46 10.91 1.64; C 2.26 9.77 2.54; C 5.50 9.04 2.33; N 5.45 10.36 1.66; C 5.34 11.41 2.70; C 2.68 1.39 2.56; N 2.65 2.46 1.57; C 2.54 3.70 2.33"}}, {"copies": 8, "per_nm²": 5.7, "each_further_copy_eV": {"rev-vdW-DF2": 2.42, "r²SCAN+rVV10": 2.57, "optB88-vdW": 2.26, "RPBE": 4.35, "range": "2.09 eV, 72% of their mean size (0.31 eV without RPBE)", "signs": "agree"}, "mean_of_all_copies_eV": {"rev-vdW-DF2": 1.31, "r²SCAN+rVV10": 1.52, "optB88-vdW": 1.17, "RPBE": 2.68}, "in_rev-vdW-DF2": {"copies_by_their_bonds": {"N to 2 Al": 5, "N to 1 Al": 3}, "bonds_to_the_slab_Å": {"N–Al": "1.88 to 2.06"}, "to_the_nearest_other_copy_Å": "2.89 to 3.07", "work_function_eV": 3.41, "largest_move_of_a_slab_atom_Å": 0.41, "structure_Å": "C 8.57 9.55 2.30; N 8.32 10.78 1.55; C 8.28 11.90 2.49; C 5.34 0.73 2.53; N 5.39 1.90 1.64; C 5.38 3.08 2.50; C 5.46 6.02 3.02; N 4.24 6.23 2.28; C 3.21 6.52 3.25; C 2.12 1.41 2.56; N 2.40 2.47 1.59; C 2.10 3.72 2.28; C 8.48 3.76 2.24; N 8.39 2.44 1.61; C 8.82 1.48 2.63; C -2.30 6.79 3.17; N -1.23 6.53 2.23; C -0.10 6.09 2.99; C 5.41 9.07 2.31; N 5.27 10.34 1.60; C 4.79 11.33 2.58; C 1.83 9.14 2.60; N 1.32 10.40 2.14; C 0.82 11.11 3.29"}}, {"copies": 9, "per_nm²": 6.5, "each_further_copy_eV": {"rev-vdW-DF2": 4.28, "r²SCAN+rVV10": 4.48, "optB88-vdW": 4.25, "RPBE": 6.53, "range": "2.28 eV, 47% of their mean size (0.23 eV without RPBE)", "signs": "agree"}, "mean_of_all_copies_eV": {"rev-vdW-DF2": 1.64, "r²SCAN+rVV10": 1.85, "optB88-vdW": 1.52, "RPBE": 3.1}, "in_rev-vdW-DF2": {"copies_by_their_bonds": {"N to 2 Al": 6, "N to 1 Al": 3}, "bonds_to_the_slab_Å": {"N–Al": "1.89 to 2.07"}, "to_the_nearest_other_copy_Å": "2.80 to 2.94", "mean_bader_charge_e": -0.88, "work_function_eV": 3.33, "largest_move_of_a_slab_atom_Å": 0.38, "structure_Å": "C 8.01 10.20 2.92; N 8.04 11.02 1.68; C 8.02 12.44 2.04; C 2.36 7.00 3.16; N 1.37 6.46 2.27; C 0.35 5.91 3.11; C 5.07 11.24 3.11; N 4.07 10.67 2.25; C 3.07 10.12 3.12; C 8.23 7.22 2.43; N 8.25 6.11 1.48; C 8.26 4.81 2.17; C 5.51 2.64 2.92; N 5.53 1.81 1.69; C 5.63 0.39 2.05; C 2.61 1.66 2.91; N 2.61 2.49 1.67; C 2.50 3.91 2.03; C 5.30 5.60 2.40; N 5.33 6.72 1.46; C 5.30 8.02 2.13; C 10.52 2.72 3.16; N 9.53 2.18 2.27; C 8.51 1.62 3.12; C 0.08 11.54 2.41; N 0.10 10.41 1.49; C 0.12 9.12 2.19"}}, {"copies": 10, "per_nm²": 7.2, "mean_of_all_copies_eV": {"rev-vdW-DF2": 2.08, "r²SCAN+rVV10": 2.32, "optB88-vdW": 1.96, "RPBE": 3.6}, "in_rev-vdW-DF2": {"copies_by_their_bonds": {"N to 2 Al": 4, "N to 1 Al": 4, "N to 1 Al and 1 Ta": 2}, "bonds_to_the_slab_Å": {"N–Al": "1.93 to 2.00", "N–Ta": "2.46"}, "to_the_nearest_other_copy_Å": "2.80 to 3.00", "work_function_eV": 3.43, "largest_move_of_a_slab_atom_Å": 1.21, "structure_Å": "C 5.33 5.89 2.71; N 5.35 6.90 1.64; C 5.37 8.26 2.19; C 3.66 2.75 4.06; N 4.57 2.80 2.94; C 5.87 2.79 3.53; C 4.78 11.10 3.34; N 3.79 10.80 2.33; C 2.62 10.40 3.09; C 9.10 2.75 4.06; N 10.01 2.80 2.93; C 11.31 2.79 3.53; C 8.07 7.30 2.51; N 8.06 6.17 1.56; C 7.99 4.88 2.24; C 4.44 0.17 1.71; N 3.43 0.96 0.98; C 2.27 0.93 1.88; C -0.65 11.10 3.35; N -1.65 10.80 2.33; C -2.82 10.40 3.09; C 9.88 0.17 1.71; N 8.87 0.96 0.98; C 7.71 0.92 1.88; C -0.07 8.26 2.19; N -0.09 6.90 1.64; C -0.11 5.89 2.72; C 2.56 4.88 2.23; N 2.62 6.17 1.56; C 2.63 7.30 2.50"}}], "denser_layers": "The search stopped once further copies bound over 3.5 eV more weakly than a lone one on PET-MAD. Beyond 8 in the cell further copies bind over 3.5 eV more weakly than a lone one in rev-vdW-DF2, so those rows are forced packings. A real layer may saturate well before that, or take up more by rebuilding the face further.", "unevenness": "In rev-vdW-DF2 these counts lie above patches of a thinner and a denser layer: 7 (0.19 eV a cell). Either the copies gather into islands, or the denser layer rebuilds the face, or the cell or the search missed a lower arrangement.", "lower_structures": ["In rev-vdW-DF2, with 10 in the cell, a start in which one of the slab's atoms left its site ended 2.02 eV a cell lower, so that layer is at best metastable."], "whether_the_methods_agree_on_further_copies": {"margin_eV": 0.05, "on_each_member's_sign": {"agree": 9, "disagree": 0}, "on_each_pair's_order": {"agree": 34, "disagree": 0, "too_close_to_tell": 2}}, "doubts": ["Some of these results are doubtful; see the notes after them."], "notes_on_the_results": {"doubts": ["With 10 in the cell, atoms of the slab move by up to 1.2 Å, which the listed structures don't show. So those energies include a lifting of atoms or a rebuilding of the face, which wasn't searched for itself. They can lie several eV a cell above the lowest, so no further copy's energy is listed between such a row and the next."]}, "run_times": ["a search for a fragment's layers with the learned potential PET-MAD (174 atoms): 5,022 s on 16 vCPUs (AMD EPYC).", "anneals by molecular dynamics, and relaxations with a learned potential, and not DFT, 10 runs (93 to 174 atoms): 27 to 86 s each on one shared H100.", "relaxations with a learned potential, and not DFT, 10 runs (93 to 174 atoms): 1 to 4 s each on one shared H100.", "rev-vdW-DF2 relaxation of a slab in our DFT code, 35 runs (84 to 174 atoms): 35 to 452 s each on 16 vCPUs (AMD EPYC, Intel Xeon).", "rev-vdW-DF2 single point on a slab in our DFT code, with a search for lower electronic states, 12 runs (84 to 174 atoms): 18 to 442 s each on 16 vCPUs (AMD EPYC).", "r²SCAN+rVV10 single point on a slab in our DFT code, with a search for lower electronic states, 11 runs (84 to 174 atoms): 126 to 295 s each on 16 vCPUs (AMD EPYC).", "optB88-vdW single point on a slab in our DFT code, with a search for lower electronic states, 11 runs (84 to 174 atoms): 29 to 86 s each on 16 vCPUs (AMD EPYC, Intel Xeon).", "RPBE single point on a slab in our DFT code, with a search for lower electronic states, 11 runs (84 to 174 atoms): 28 to 95 s each on 16 vCPUs (AMD EPYC)."]}